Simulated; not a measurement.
{"formula": "Bi2GeO5", "space_group": "C2/c", "property": "spin–orbit splittings at the band edges", "method": {"name": "r²SCAN with spin–orbit coupling", "program": "dft", "known_error": "In our tests on 11 semiconductors with no atom heavier than tellurium, r²SCAN's split-off energies were typically 5% under the measured ones (in Carrier and Wei, arXiv:cond-mat/0403409), while its gaps are usually too narrow, and its spin splittings have had only one test against measurement (Sakano et al., arXiv:1205.3005)."}, "notes": ["The bands, and so the gap, were made self-consistent with spin–orbit coupling, with no atom moved.", "The crystal has an inversion, which with time reversal keeps every level twofold, so no band's spins are split.", "Coordinates of k are in the reciprocal axes of the conventional cell.", "The remaining notes are on the crystal's structure and ground state.", "With spin–orbit coupling a gap in r²SCAN is usually too narrow, so it needn't be nearer the real one than the gap without."], "caution": "The crystal's structure or ground state is in some doubt; see the notes after the results.", "structure": {"cell": {"a": 15.097, "b": 7.027, "c": 11.242, "beta": 122.27}, "sites": [["Bi", "8f", 0.0461, 0.2442, 0.4911], ["Bi", "8f", 0.1431, 0.1114, 0.8463], ["Ge", "8f", 0.1825, 0.4088, 0.3141], ["O", "8f", 0.0239, 0.086, 0.9079], ["O", "8f", 0.0883, 0.5072, 0.1515], ["O", "8f", 0.1263, 0.2017, 0.3339], ["O", "8f", 0.1982, 0.1339, 0.6727], ["O", "8f", 0.2046, 0.4357, 0.9504]], "relaxed_in": "r²SCAN", "starting_structure": "a calculated one from the Alexandria database"}, "values": {"r²SCAN_gap_without_the_coupling_eV": 3.11, "r²SCAN_gap_with_the_coupling_eV": 2.71, "valence_top_at": "Γ", "conduction_bottom_at": "zone-boundary point k = (0.5, 0.5, −0.5)", "valence_spin_splitting_meV": 0, "valence_spin_splitting_coefficient_α_eV_Å": 0, "conduction_spin_splitting_meV": 0, "conduction_spin_splitting_coefficient_α_eV_Å": 0}, "measured": ["Measured on Bi2GeO5 (orthorhombic, Cmc21): optical gap 3.35 eV (powder, nanostructure, from absorption edge near 370 nm, nanosheet microflowers, UV-vis diffuse reflectance)."], "ground_state": {"method": "r²SCAN", "program": "dft", "energy_above_hull_meV_per_atom": 51, "magnetic_order": "none"}, "notes_on_the_results": {"notes": ["Without the coupling, neither edge is a threefold level that lies clear of the other bands, so no split-off energy is given.", "The remaining notes are on the crystal's structure and ground state.", "Another structure of this formula, one from the Materials Project in space group Cmc2_1, lies 43 meV per atom below the crystal.", "The ground state's band edges weren't searched for again with spin–orbit coupling, so its gap with that may be too wide.", "Without spin–orbit coupling, a wide gap in r²SCAN of an oxide of Bi is typically within about 10% of the measured edge of absorption."]}, "run_times": {"this_property": ["r²SCAN+SOC single point with band energies (32 atoms, 24 k-points, with a search for the band edges over many further k-points): 41 s on 16 vCPUs (AMD EPYC)."]}}